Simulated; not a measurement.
{"formula": "Cu2MgSiSe2S2", "space_group": "C2", "property": "surface energy and band edges", "of": {"face": "(0 0 1)", "termination": "half a plane of Mg, with Se at 0.70 Å beneath it as cut"}, "method": {"name": "r²SCAN on a slab, with HSE06 for the band edges that are marked so", "program": "dft", "known_error": "In our tests on ten faces, ionisation energies were on average 0.4 eV off in HSE06 and 0.8 in r²SCAN, and up to 1.1 and 1.7 too low (MgO), and seven faces' affinities 0.3 and 0.4 eV off on average, and up to 0.9 and 1.2; the surface energy is untested."}, "notes": ["The cut leaves half of one plane on each side, and a face that ends in a whole plane can have very different values.", "The cut breaks 6.1 Cu–Se (2.44 Å), 3.1 Mg–S (2.47 Å) and 3.1 Mg–Se (2.58 Å) bonds per nm², for the two new faces together.", "The slab is bare and stoichiometric. A learned potential (PET-OMat) chose its cut and starting positions, from which r²SCAN relaxed it, with its middle held. A reconstruction may have been missed.", "The remaining notes are on the crystal's structure and ground state.", "r²SCAN puts Cu's and Ag's filled d levels too high, so such a compound's gap is typically 0.6 to 1.1 eV too narrow, and can close."], "caution": "Some of these results are doubtful; see the notes after them.", "structure": {"cell": {"a": 11.84, "b": 5.529, "c": 5.541, "beta": 117.09}, "sites": [["Cu", "4c", 0.2504, 0, 0.2787], ["Mg", "2a", 0, 0.5118, 0], ["Si", "2b", 0, 0.9853, 0.5], ["Se", "4c", 0.1303, 0.2221, 0.8578], ["S", "4c", 0.1239, 0.7693, 0.3985]], "relaxed_in": "r²SCAN", "starting_structure": "a calculated one from the Open Quantum Materials Database", "slab": {"atoms": 80, "thickness_A": 24.7, "surface_cell": {"a": 5.53, "b": 11.84, "gamma": 90.0}}}, "values": {"surface_energy_J_per_m2": 0.56, "ionisation_energy_eV": 5.02, "electron_affinity_eV": 3.33, "ionisation_energy_hse06_eV": 5.67, "electron_affinity_hse06_eV": 3.18, "gap_at_face_eV": 1.68, "tensile_surface_stress_averaged_over_directions_N_per_m": 1.1, "outer_atoms_move_out_from_slab_middle_A": {"Mg": -1.15}}, "ground_state": {"method": "r²SCAN", "program": "dft", "energy_above_hull_meV_per_atom": 22, "magnetic_order": "none"}, "notes_on_the_results": {"notes": ["Relaxing moves Mg atoms by up to 1.7 Å, so the values are of a face that has rearranged, and may no longer end as it was cut."]}, "run_times": {"this_property": ["The learned potential PET-OMat, first guess at the structure, which DFT may not use (8 atoms): 12 s on 4 vCPUs (AMD EPYC).", "The learned potential PET-OMat, screening and relaxations of candidate slabs, 3 runs (at most 128 atoms): from 70 s (1 face) to 3.4 min (15 faces) on 16 vCPUs (AMD EPYC), summing to 6.0 min.", "r²SCAN relaxation in a fixed cell, 2 runs (9 k-points, cell with vacuum): 12 s (32 atoms, 3 steps) and 74 s (24 atoms, 5 steps) on 16 vCPUs.", "r²SCAN single point, 3 runs: from 16 s (8 atoms, 80 k-points) to 56 s (32 atoms, 16 k-points, cell with vacuum) on 4 vCPUs, summing to 1.9 min.", "r²SCAN single point with band energies (32 atoms, 16 k-points, bands at 28 k-points, cell with vacuum): 48 s on 16 vCPUs (AMD EPYC).", "r²SCAN single point with band energies (8 atoms, 50 k-points, bands at 1 k-point): 9 s on 4 vCPUs (AMD EPYC).", "HSE06 single point with band energies (8 atoms, 60 k-points, bands at 3 k-points): 30 s on 16 vCPUs (AMD EPYC).", "r²SCAN single point with band energies (8 atoms, 60 k-points, bands at 1 k-point): 10 s on 4 vCPUs (AMD EPYC).", "r²SCAN single point with band energies, 2 runs (bands at 18 k-points, cell with vacuum): 2.5 min (80 atoms, 8 k-points) and 2.7 min (72 atoms, 12 k-points) on 16 vCPUs (AMD EPYC).", "r²SCAN single point, 3 runs: from 17 s (16 atoms, 40 k-points) to 23 s (8 atoms, 216 k-points) on 4 vCPUs (AMD EPYC), summing to 60 s.", "r²SCAN single point, 6 runs (cell with vacuum): from 20 s (48 atoms, 6 k-points) to 62 s (72 atoms, 12 k-points) on 16 vCPUs (AMD EPYC), summing to 3.8 min.", "HSE06 single point, 3 runs (cell with vacuum): from 43 s (24 atoms, 9 k-points) to 2.7 min (48 atoms, 6 k-points) on 16 vCPUs (AMD EPYC), summing to 5.7 min.", "r²SCAN relaxation in a fixed cell, 4 runs (cell with vacuum): from 34 s (48 atoms, 6 k-points, 5 steps) to 76 s (72 atoms, 8 k-points, 6 steps) on 16 vCPUs (AMD EPYC), summing to 4.0 min.", "Together these used 7.5 vCPU-hours.", "These runs were for 3 cuts of its faces together."]}}